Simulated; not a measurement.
{"formula": "Ag6Zn3F14", "space_group": "P3", "property": "effective masses", "method": {"name": "r²SCAN without spin–orbit coupling or phonons, as the bare bands' conductivity masses, averaged over each edge's carriers at 300 K", "program": "The DFT code and BoltzTraP2 26.3.1"}, "notes": ["A carrier's mass is the harmonic mean over directions.", "The distance to the next band is the least at one k-point, among the states within 0.1 eV of the edge.", "A density-of-states mass is that of one band with both spins which would hold as many carriers.", "The moments are held in their order, which a real crystal may have lost at 300 K. Another order, even of nearly the same energy, can halve or double a heavy mass.", "Values are capped at 50 mₑ. A heavier mass is only rough, and the interpolation's noise can make it far too light.", "Coordinates of k are in the reciprocal axes of the conventional cell.", "The remaining notes are on the crystal's structure and ground state.", "r²SCAN can choose the wrong magnetic order, or give one to a crystal that really has none."], "caution": "Some of these results are doubtful; see the notes after them.", "values": {"electron_mass_mₑ": 14, "electron_masses_by_direction_mₑ": {"in the ab plane": 9.4, "along c": "over 50"}, "electron_density_of_states_mass_mₑ": 7.5, "effective_density_of_conduction_states_at_300_K_per_cm3": 5.1e+20, "conduction_bottom_at": "A", "distance_to_the_next_conduction_band_of_its_spin_eV": 1.82, "distance_to_the_conduction_bottom_of_the_other_spin_eV": 0.03, "hole_mass_mₑ": 30, "hole_masses_by_direction_mₑ": {"in the ab plane": 36, "along c": 22}, "hole_density_of_states_mass_mₑ": 13, "effective_density_of_valence_states_at_300_K_per_cm3": 1.2e+21, "valence_top_at": "near k = (0.67, −0.33, 0.46)", "distance_to_the_next_valence_band_of_its_spin_eV": 0.0, "distance_to_the_valence_top_of_the_other_spin_eV": 0.06}, "structure": {"cell": {"a": 8.191, "c": 5.276}, "sites": [["Ag", "3d", 0.028, 0.4634, 0], ["Ag", "3d", 0.3033, 0.2124, 0.4472], ["Zn", "1a", 0, 0, 0.9923], ["Zn", "1b", "1/3", "2/3", 0.543], ["Zn", "1c", "2/3", "1/3", 0.7037], ["F", "1a", 0, 0, 0.6382], ["F", "1b", "1/3", "2/3", 0.1806], ["F", "3d", 0.0836, 0.2327, 0.1765], ["F", "3d", 0.1838, 0.7577, 0.6972], ["F", "3d", 0.4378, 0.2513, 0.9289], ["F", "3d", 0.5152, 0.1071, 0.4732]], "relaxed_in": "r²SCAN", "starting_structure": "a calculated one from the Alexandria database"}, "ground_state": {"method": "r²SCAN", "program": "dft", "energy_above_hull_meV_per_atom": 74, "magnetic_order": "ferrimagnetic", "kind_of_order_is_decided_in_this_method": false}, "notes_on_the_results": {"notes": ["Electrons, whose edge lies at A: 9.43 mₑ in the ab plane and 220 along c, with a harmonic mean of 13.8. Their density-of-states mass, that of one band with both spins which would hold as many carriers as all their valleys do, is 7.46 mₑ. At the edge's own wavevector, the next band of its spin lies 3.98 eV higher. Among the states within 0.1 eV of the edge, that vertical distance falls to about 1.82 eV. The other spin's edge lies about 0.03 eV higher.", "HSE06 puts the conduction bottom near k = (0, 0, 0.36), so the electrons' masses may differ from these.", "HSE06 puts the valence top near k = (0, 0, 0.36), so the holes' masses may differ from these.", "The gap of these bands, 0.36 eV, is well under HSE06's, 0.79, so their edges may be other states than the real ones, or have other shapes.", "The remaining notes are on the crystal's structure and ground state.", "The magnetic order is undecided, since the lowest states are too close to rank with confidence.", "In r²SCAN, a gap as narrow as this crystal's is often half the real one, or less."], "on_the_method": {"known_error": "We have no test on magnets or on bands as narrow as its electrons' and holes', whose masses depend strongly on the functional, and whose real carriers often hop as small polarons."}}, "run_times": {"this_property": ["r²SCAN single point with band energies, 8 runs (23 atoms, 162 k-points, spin-polarised): from 27 s (bands at 3 k-points) to 96 s (bands at 160 k-points) on 16 vCPUs (AMD EPYC), summing to 8.6 min.", "BoltzTraP2, band interpolation and Boltzmann transport (23 atoms, 17 bands, 144 irreducible k-points): 12 s on 4 vCPUs (Intel Xeon).", "Together these used 2.3 vCPU-hours."]}}